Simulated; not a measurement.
{"formula": "In2V2O7", "space_group": "Cm", "property": "electronic permittivity and Born charges", "method": {"name": "HSE06 perturbation theory, with the ions held, on the structure from r²SCAN+U (U = 1 eV on V), in its magnetic order", "program": "dft", "known_error": "In our tests of HSE06 on 15 magnetic insulators, beside four in which it gave no value or didn't finish, the electronic permittivity was typically 6% from the measured one, and no crystal's mean error was much over 10%, except in two compounds of Eu, whose values were 20 and 51% too high."}, "notes": ["The indices and the reflectance, at normal incidence, hold well below the gap and above the vibrations, and the polarisability is by Clausius and Mossotti's relation. A single permittivity is a mean over directions, and the single index and the reflectance follow from the mean electronic permittivity. The principal indices are listed lowest first, and the birefringence is their spread.", "Tensors have x along a and y in the plane of a and b, and a Born tensor is that of the atom at its site's listed position, with a row for each direction of the field. An element's sites are numbered in the structure's order.", "The structure's stability wasn't tested in HSE06.", "The remaining notes are on the crystal's structure and ground state.", "The crystal's structure is within 0.1 Å of space group C2/m.", "r²SCAN+U can choose the wrong magnetic order, or give one to a crystal that really has none.", "A U can give moments to a compound with one d electron that really has none, as it does the metal SrVO₃, and VO₂, whose ions really pair.", "With a U, an order of the d orbitals can distort a crystal far more than it really does."], "caution": "Some of these results are doubtful; see the notes after them.", "values": {"electronic_permittivity": 5.41, "refractive_index": 2.33, "principal_refractive_indices": [2.013, 2.423, 2.509], "birefringence": 0.495, "reflectance_below_the_gap": 0.159, "electronic_polarisability_Å3_per_formula_unit": 20.8, "electronic_permittivity_tensor": [[5.69, 0, -0.55], [0, 6.29, 0], [-0.55, 0, 4.24]], "born_charges_e": [{"site": "In", "mean": 3.99, "tensor": [[3.6, -0.19, -0.27], [0.31, 4.52, 0.09], [-0.09, 0.03, 3.87]]}, {"site": "V1", "mean": 6.22, "tensor": [[4.97, 0, 0.76], [0, 9.94, 0], [0.13, 0, 3.74]]}, {"site": "V2", "mean": 6.76, "tensor": [[3.9, 0, -0.62], [0, 12.13, 0], [-0.05, 0, 4.26]]}, {"site": "O1", "mean": -3.29, "tensor": [[-3.07, 0, -1.96], [0, -3.95, 0], [-0.53, 0, -2.85]]}, {"site": "O2", "mean": -1.73, "tensor": [[-3.08, 0, 0.68], [0, -1.07, 0], [0.76, 0, -1.03]]}, {"site": "O3", "mean": -3.42, "tensor": [[-2.8, 0, -1.21], [0, -4.43, 0], [-0.42, 0, -3.02]]}, {"site": "O4", "mean": -3.29, "tensor": [[-1.72, 0.82, 0.83], [1.22, -5.83, -2.77], [0.1, -1.71, -2.31]]}, {"site": "O5", "mean": -2.98, "tensor": [[-1.84, 0.53, 0.62], [0.5, -5.0, -2.27], [0.05, -1.51, -2.11]]}]}, "structure": {"cell": {"a": 6.355, "b": 9.128, "c": 5.142, "beta": 100.13}, "sites": [["In", "4b", 0, 0.187, 0], ["V", "2a", 0.2478, 0, 0.6016], ["V", "2a", 0.7478, 0, 0.397], ["O", "2a", 0.0725, 0, 0.2741], ["O", "2a", 0.5008, 0, 0.5006], ["O", "2a", 0.9277, 0, 0.7229], ["O", "4b", 0.2301, 0.3325, 0.2127], ["O", "4b", 0.2712, 0.1662, 0.7982]], "relaxed_in": "r²SCAN+U (U = 1 eV on V)", "starting_structure": "a calculated one from the Alexandria database"}, "ground_state": {"method": "r²SCAN+U", "program": "dft", "energy_above_hull_meV_per_atom": 26, "magnetic_order": "ferromagnetic", "kind_of_order_is_decided_in_this_method": false}, "notes_on_the_results": {"notes": ["For one entry of the Born tensor of the site O2, r²SCAN+U gives 4.49 e and HSE06 gives −3.08 e. So large a difference is rare in our runs, and either calculation's Born charges may be far off, as may any figure that rests on them.", "Where the gap without exact exchange is narrow or closed, as it is here, HSE06's electronic permittivity can be far off.", "The remaining notes are on the crystal's structure and ground state.", "The crystal's relaxation began in space group C2/m with 11 atoms in the primitive cell, and didn't keep that symmetry.", "The magnetic order is undecided, since the lowest states are too close to rank with confidence.", "The gap depends on the order: in r²SCAN+U and on the same k-points, another state, with opposed spins and no net moment, has a gap that is 0.28 eV wider."]}, "run_times": {"this_property": ["HSE06 single point (11 atoms, 64 k-points, spin-polarised): 2.8 min on 16 vCPUs (AMD EPYC).", "HSE06 DFPT permittivity and Born charges with their ground state (11 atoms, 64 k-points, spin-polarised): 26 min on 32 vCPUs (AMD EPYC).", "Together these used 15 vCPU-hours."]}}